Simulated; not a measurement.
{"formula": "LaIrBr", "space_group": "P-3m1", "property": "orbital make-up of the electronic states", "method": {"name": "r²SCAN+rVV10, with Löwdin's projections of the states", "program": "our DFT code", "known_error": "In our tests on 61 crystals, our DFT code and VASP agreed within 0.05 eV on a centre and 1 point on a share nine times in ten, but another choice of orbitals often changes a share by 10 to 60% of itself, and typically moves a centre by 0.1 eV, or by 0.3 for an early metal's d and 0.7 for a metal's p."}, "notes": ["Our DFT code projects the states on free atoms' orbitals, made orthogonal by Löwdin's method, and our own script averages over energy, so counts and shares are approximate.", "A shell's centre is the mean energy of the middle 80% of its filled states, over all its element's atoms, and its marks are the means around their 10% and 90% points. Its count includes its share of the bonds, so a formally empty shell has one too.", "Energies are from the Fermi level, and states are counted down to −12 eV, or −17 for La 5d and Br 4p. A shell may have gaps between its marks, so its centre is a mean and needn't be a level. Weight in a distant band can pull a mark far out, and the centre too.", "Densities of states are of both spins, and are converged to about 5%, except beside narrow peaks and in dips. Those at the Fermi level are averaged over about 0.1 eV, so beside a steep edge they take in its tail.", "The rest of the states lies in shells that aren't named, such as most elements' outer s, or in no orbital, as between the atoms. Most metals' empty p shells aren't projected on, so their neighbours' counts and shares take in part of that weight.", "The d shell of La is wide enough to take in part of the neighbours' states, so its weight in the filled states and at the Fermi level can be too high.", "The f shell of La is empty in the free atom, so its count is mixed in from other states, and its weight in the filled states and at the Fermi level depends much on the projection.", "These states are calculated without spin–orbit coupling, which would split Br 4p and Ir 5d."], "values": {"filled_shells": {"La 5d": {"electrons_per_atom": 1.8, "centre_eV": -3.36, "lower_mark_eV": -6.1, "upper_mark_eV": -1.0}, "La 4f": {"electrons_per_atom": 0.2, "centre_eV": -2.32, "lower_mark_eV": -4.4, "upper_mark_eV": -0.4}, "Ir 5d": {"electrons_per_atom": 8.0, "centre_eV": -2.84, "lower_mark_eV": -4.8, "upper_mark_eV": -0.7}, "Br 4p": {"electrons_per_atom": 5.3, "centre_eV": -4.26, "lower_mark_eV": -4.9, "upper_mark_eV": -3.3}}, "states_at_the_fermi_level_per_eV_per_atom": 0.23, "mean_states_per_eV_per_atom_in_ranges_from_the_fermi_level": {"−1.5 to 0 eV": 0.62, "−0.3 to 0 eV": 0.44, "0 to 0.3 eV": 0.11, "0 to 1.5 eV": 0.53}, "shares_at_the_fermi_level_percent": {"Ir 5d": 67, "La 5d": 15, "Br 4p": 4, "La 4f": 4, "the rest": 10}, "states_at_the_fermi_level_per_eV_per_atom_of_its_element": {"La 5d": 0.1, "La 4f": 0.027, "Ir 5d": 0.46, "Br 4p": 0.029}}, "structure": {"cell": {"a": 4.343, "c": 10.591}, "sites": [["La", "2c", 0, 0, 0.1813], ["Ir", "2d", "1/3", "2/3", 0.0046], ["Br", "2d", "1/3", "2/3", 0.6417]], "relaxed_in": "r²SCAN+rVV10", "starting_structure": "a calculated one from the Alexandria database"}, "ground_state": {"method": "r²SCAN+rVV10", "program": "our DFT code", "energy_above_hull_meV_per_atom": 12, "magnetic_order": "none"}, "notes_on_the_results": {"notes": ["Within 1.5 eV of the Fermi level the density of states, per eV and atom and averaged over about 0.1 eV, is highest (1.33) at −1.35 eV. It stays above half of that from −1.53 to −1.18 eV, which reaches beyond those 1.5 eV. Within 1.5 eV of the Fermi level it is lowest (0.085) at +0.20 eV.", "The remaining notes are on the crystal's structure and ground state.", "The crystal's relaxation began in space group C2/m with 6 atoms in the primitive cell, and ended within 0.03 Å of the higher symmetry of space group P-3m1."]}, "run_times": {"this_property": ["Our DFT code, r²SCAN+rVV10 single point with density of states (6 atoms, 400 k-points, 2,268-point k-mesh for the density of states): 45 s on 16 vCPUs (Intel Xeon)."]}}